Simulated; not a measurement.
{"formula": "SrMg6Zn3", "space_group": "P2_1/m", "property": "electric field gradients and quadrupole couplings", "method": {"name": "r²SCAN", "program": "dft", "known_error": "In our tests on 74 crystals, 83 quadrupole couplings of various elements lay typically 10% from the measured ones, and within 25% four times in five, though small ones can be far off."}, "notes": ["The gradients are for atoms at rest. Vzz is the tensor's principal value of largest size. A coupling is the size of eQVzz/h, for the isotope's tabulated quadrupole moment Q (Stone, IAEA, INDC(NDS)-0833, 2021). A site's number counts its element's sites in the structure's order."], "caution": "Some of these results are doubtful; see the notes after them.", "values": {"sites": {"Sr": {"Vzz_1e21_V_per_m2": 3.17, "asymmetry": 0.93, "isotope": "87Sr", "quadrupole_coupling_size_MHz": 23.4, "highest_NQR_line_MHz": 3.61}, "Mg1": {"Vzz_1e21_V_per_m2": 0.85, "asymmetry": 0.82, "isotope": "25Mg", "quadrupole_coupling_size_MHz": 4.1, "highest_NQR_line_MHz": 1.12}, "Mg2": {"Vzz_1e21_V_per_m2": -0.66, "asymmetry": 0.35, "isotope": "25Mg", "quadrupole_coupling_size_MHz": 3.18, "highest_NQR_line_MHz": 0.931}, "Mg3": {"Vzz_1e21_V_per_m2": 1.15, "asymmetry": 0.42, "isotope": "25Mg", "quadrupole_coupling_size_MHz": 5.52, "highest_NQR_line_MHz": 1.6}, "Mg4": {"Vzz_1e21_V_per_m2": -1.0, "asymmetry": 0.89, "isotope": "25Mg", "quadrupole_coupling_size_MHz": 4.82, "highest_NQR_line_MHz": 1.3}, "Mg5": {"Vzz_1e21_V_per_m2": -1.06, "asymmetry": 0.31, "isotope": "25Mg", "quadrupole_coupling_size_MHz": 5.1, "highest_NQR_line_MHz": 1.5}, "Mg6": {"Vzz_1e21_V_per_m2": 0.82, "asymmetry": 0.65, "isotope": "25Mg", "quadrupole_coupling_size_MHz": 3.95, "highest_NQR_line_MHz": 1.11}, "Zn1": {"Vzz_1e21_V_per_m2": 5.33, "asymmetry": 0.45, "Vzz_axis": "at 87° to its shortest bond (to Zn)", "isotope": "67Zn", "quadrupole_coupling_size_MHz": 15.7, "highest_NQR_line_MHz": 4.54}, "Zn2": {"Vzz_1e21_V_per_m2": 2.28, "asymmetry": 0.23, "Vzz_axis": "at 79° to its shortest bond (to Mg)", "isotope": "67Zn", "quadrupole_coupling_size_MHz": 6.72, "highest_NQR_line_MHz": 2.0}, "Zn3": {"Vzz_1e21_V_per_m2": -1.11, "asymmetry": 0.64, "Vzz_axis": "along b", "isotope": "67Zn", "quadrupole_coupling_size_MHz": 3.27, "highest_NQR_line_MHz": 0.918}}}, "structure": {"cell": {"a": 8.333, "b": 4.588, "c": 11.841, "beta": 101.03}, "sites": [["Sr", "2e", 0.0577, 0.25, 0.239], ["Mg", "2e", 0.1088, 0.25, 0.5687], ["Mg", "2e", 0.3325, 0.25, 0.8598], ["Mg", "2e", 0.3987, 0.25, 0.4657], ["Mg", "2e", 0.5996, 0.25, 0.7227], ["Mg", "2e", 0.6599, 0.25, 0.3205], ["Mg", "2e", 0.7294, 0.25, 0.9828], ["Zn", "2e", 0.0647, 0.25, 0.9689], ["Zn", "2e", 0.4291, 0.25, 0.1216], ["Zn", "2e", 0.7823, 0.25, 0.5529]], "relaxed_in": "r²SCAN", "starting_structure": "a calculated one from the Alexandria database"}, "ground_state": {"method": "r²SCAN", "program": "dft", "energy_above_hull_meV_per_atom": 32, "magnetic_order": "none"}, "notes_on_the_results": {"notes": ["At Zn3, a coarser mesh of k-points changes the gradient by 10%.", "At Sr, Mg1, Mg2, Mg3, Mg4, Mg5 and Mg6, a coarser mesh of k-points may change the gradient by up to a quarter, or by 0.04 × 10²¹ V/m² where it is small.", "Where the asymmetry is near 1, Vzz's sign and axis say little."]}, "run_times": {"this_property": ["r²SCAN single point with electric field gradients, 2 runs (20 atoms): 22 s (210 k-points) and 43 s (432 k-points) on 16 vCPUs (AMD EPYC)."]}}